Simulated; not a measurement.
{"formula": "LaNpN2Te", "space_group": "Cmcm", "property": "magnetic ordering temperature, exchange couplings and magnons", "method": {"name": "r²SCAN linear response, with a classical Monte Carlo", "program": "The DFT code and UppASD 6.0.2", "known_error": "Our tests had too few crystals with such spins to give its error."}, "notes": ["These values belong to the calculated collinear order, which may well not be the real one, and another order would have others.", "The spins are turned slightly, with all the electrons free to relax, and the energy is mapped on E = −Σ J e·e over pairs of unit vectors, so a positive J favours parallel spins.", "The response is on a k-mesh of 80 points, with 212 empty bands and a smearing of 0.05 eV.", "The Curie–Weiss temperature is much rougher than an ordering temperature, and can have the wrong sign where couplings compete.", "With the same couplings, quantum spins S would have mean-field and Curie–Weiss temperatures (S + 1)/S times as large as these classical ones.", "The remaining notes are on the crystal's structure and ground state.", "A partly filled 5f shell has several states in r²SCAN, and a calculation can end in one that is up to 0.1 eV per atom above the lowest, with another gap and another ranking of the magnetic orders.", "The ground state's moments on neptunium are the spins alone, without the orbital moments that spin–orbit coupling brings. The real moments on neptunium, and their order, may be quite different, or they may vanish.", "r²SCAN puts the filled 5f levels of neptunium too high and the empty ones too low, so the real gap may be much wider than r²SCAN's.", "r²SCAN can choose the wrong magnetic order, or give one to a crystal that really has none."], "caution": "The crystal's structure or ground state is in some doubt; see the notes after the results.", "values": {"curie_temperature_K": null}, "structure": {"cell": {"a": 5.715, "b": 12.97, "c": 5.751}, "sites": [["La", "4c", 0, 0.1023, 0.25], ["Np", "4c", 0, 0.4274, 0.25], ["N", "8e", 0.2752, 0, 0], ["Te", "4c", 0, 0.7615, 0.25]], "relaxed_in": "r²SCAN", "starting_structure": "a calculated one from the Alexandria database"}, "ground_state": {"method": "r²SCAN", "program": "dft", "energy_above_hull_meV_per_atom": 0, "magnetic_order": "ferromagnetic", "kind_of_order_is_decided_in_this_method": false}, "notes_on_the_results": {"notes": ["Because of the f moments of Np, none of the figures below is given as a value.", "In this calculation it is an insulator, with a gap of 0.44 eV. That is judged on a k-mesh, between whose points so narrow a gap may close. Its spins are Np 2.00 μB, with what they induce around them. The moment on N (0.16 μB) counts as induced, and not as a spin. Spin–orbit coupling is left out, and the functional describes the f moments of Np badly, so what follows may be far from the truth.", "The chief couplings in meV, each with the first atom's number of such neighbours: Np–Np +30.4 (2 at 3.44 Å), +2.0 (2 at 5.75 Å), +0.8 (4 at 6.13 Å).", "All of one atom's couplings add up to: Np +73.8 meV. The model fades them out between 7 and 14 Å, and each sum is of the faded ones, though the chief couplings are given whole.", "In the model this order is stable against every small turn, so no spiral, canting or other order lies lower.", "In a classical Monte Carlo (UppASD) it orders at 130 K, against 285 K in mean field. The Curie–Weiss temperature is +285 K for these classical spins.", "Magnons, by UppASD's linear spin-wave theory without anisotropy: their band is 132 meV wide, and the stiffness D of ħω = Dq² is 154 meV Å², the geometric mean of three principal values that run from 63 to 390. That is an exchange stiffness A of 1.2 pJ/m.", "The remaining notes are on the crystal's structure and ground state.", "The magnetic order is undecided, since an order that lay near or below parallel spins in rougher runs has no final run on this structure.", "A distortion to a lower symmetry strains the crystal by up to 0.4% and shifts atoms by up to 0.01 Å, which is averaged out in the structure that is given."]}, "run_times": {"this_property": ["r²SCAN single point (20 atoms, 36 k-points, spin-polarised, light settings): 3.4 min on 16 vCPUs (Intel Xeon).", "r²SCAN single point with exchange couplings (20 atoms, 80 k-points, spin-polarised): 25 min on 16 vCPUs (Intel Xeon).", "UppASD, classical Heisenberg Monte Carlo temperature scan with the model's ground state and spin waves (4 spins and 208 couplings per cell, supercells of some thousands of spins): 19 s on 16 vCPUs (AMD EPYC).", "Together these used 7.7 vCPU-hours."]}}